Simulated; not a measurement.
{"formula": "Y2CuTiS5", "space_group": "Cmc2_1", "property": "relaxed structure and formation energy", "method": {"name": "r²SCAN", "program": "dft", "known_error": "On compounds other than oxides and halides in our tests, it missed measured formation enthalpies by 0.06 eV per atom and volumes by 1.6% on average. Its competing phases and elements may have used any of our builds. Put on one zero, their energies agreed within 0.13 meV per atom in nine of ten, but about one magnetic run in fifty ended in another state."}, "notes": ["A learned potential took the relaxation's first steps, and DFT finished it. No distortion of lower symmetry was looked for, except any that an order of spins or orbitals brings, so the crystal may be unstable against one.", "The hull is built from a list of measured and predicted phases of these elements, in the same method. Most of those were relaxed by a learned potential and then loosely by DFT, which in a few left the potential's cell as it was.", "In our tests the cohesive energies of 22 transition metals missed by 0.4 eV per atom on average, and a compound carries its elements' errors in proportion.", "A label such as Y1 counts that element's sites, in the structure's order.", "Our list of phases has no other structure of this formula, so none was compared.", "Its gap is called direct or indirect in the zone of the magnetic cell, which is twice as large as the crystal's primitive cell and folds its bands.", "r²SCAN can choose the wrong magnetic order, or give one to a crystal that really has none."], "caution": "Some of these results are doubtful; see the notes after them.", "values": {"formation_energy_eV_per_atom": -1.799, "energy_above_hull_meV_per_atom": 67, "cohesive_energy_eV_per_atom": 5.31, "band_gap_eV": 0.72, "gap_is_direct": false, "least_direct_gap_eV": 0.83, "density_g_per_cm3": 4.43, "volume_Å3_per_atom": 18.74, "magnetic_order": "antiferromagnetic", "kind_of_order_is_decided_in_this_method": true, "net_moment_μB_per_formula_unit": 0.0, "dimensions_of_bonding": 3, "is_polar": true, "nearest_neighbours_Å": {"Cu–S": 2.23, "Ti–S": 2.34, "Y–S": 2.78}, "neighbours": {"Y1": "8 S at 2.81 to 3.00 Å", "Y2": "8 S at 2.78 to 3.09 Å and 1 Ti at 3.44 Å", "Cu": "4 S (1 at 2.23, 2 at 2.24 and 1 at 2.31 Å) and 2 Ti at 2.86 Å [CuS₄ tetrahedron, angles 93 to 114°]", "Ti": "6 S (1 at 2.34, 4 at 2.56 and 1 at 2.57 Å), 2 Cu at 2.86 Å and 1 Y at 3.44 Å [TiS₆ octahedron, angles 84 to 99°]", "S1": "2 Cu at 2.24 Å, 1 Ti at 2.34 Å and 2 Y at 3.00 and 3.09 Å", "S2": "2 Ti at 2.56 Å and 3 Y (2 at 2.80 and 1 at 2.82 Å)", "S3": "1 Cu at 2.31 Å, 2 Ti at 2.56 Å and 3 Y (1 at 2.91 and 2 at 2.95 Å)", "S4": "1 Ti at 2.57 Å and 4 Y (2 at 2.86 and 2 at 2.91 Å)", "S5": "1 Cu at 2.23 Å and 4 Y (2 at 2.78 and 2 at 2.81 Å)"}, "shortest_distances_of_other_pairs_Å": {"Y–Cu": 3.53, "Y–Y": 3.75, "Cu–Cu": 3.75, "Ti–Ti": 3.75}, "lowest_mixture_of_other_formulas": [{"formula": "Y2S3", "space_group": "Ia-3", "share_of_atoms": 0.556, "formation_energy_eV_per_atom": -2.408, "structure_is_by_analogy": true}, {"formula": "CuTi2S4", "space_group": "Fd-3m", "share_of_atoms": 0.389, "formation_energy_eV_per_atom": -1.359, "structure_is_from": "the Materials Project"}, {"formula": "Cu", "share_of_atoms": 0.056}], "energy_above_that_mixture_meV_per_atom": 67}, "structure": {"cell": {"a": 3.751, "b": 16.056, "c": 11.198}, "sites": [["Y", "4a", 0, 0.1131, 0], ["Y", "4a", 0, 0.1287, 0.3832], ["Cu", "4a", 0, 0.4352, 0.2418], ["Ti", "4a", 0, 0.1915, 0.6773], ["S", "4a", 0, 0.0488, 0.6343], ["S", "4a", 0, 0.2879, 0.0249], ["S", "4a", 0, 0.3064, 0.3327], ["S", "4a", 0, 0.3513, 0.6861], ["S", "4a", 0, 0.4967, 0.9155]], "relaxed_in": "r²SCAN", "before_relaxation": {"source": "a calculated one from the Alexandria database", "space_group": "Cmc2_1", "cell": {"a": 3.724, "b": 16.212, "c": 11.181}, "sites": [["Y", "4a", 0, 0.1139, 0], ["Y", "4a", 0, 0.1286, 0.3837], ["Cu", "4a", 0, 0.4336, 0.2447], ["Ti", "4a", 0, 0.1911, 0.6779], ["S", "4a", 0, 0.0498, 0.6346], ["S", "4a", 0, 0.2873, 0.0262], ["S", "4a", 0, 0.3052, 0.3343], ["S", "4a", 0, 0.3505, 0.6872], ["S", "4a", 0, 0.4966, 0.9181]]}}, "notes_on_the_results": {"notes": ["Through its 8 S, Y1 shares faces with 3 Y, edges with 3 Y, 2 Cu and 3 Ti, and corners with 4 Y, 2 Cu and 3 Ti. Through its 8 S, Y2 shares faces with 3 Y and 1 Ti, edges with 3 Y and 2 Ti, and corners with 4 Y, 5 Cu and 2 Ti. Through its 4 S, Cu shares edges with 2 Y and 2 Ti, and corners with 7 Y and 2 Cu (Cu–S–Cu 113°). Through its 6 S, Ti shares a face with 1 Y, edges with 5 Y, 2 Cu and 2 Ti, and corners with 5 Y.", "The formation energy is relative to hcp Y (ferromagnetic in r²SCAN, unlike the real metal; the moments lower that metal by about 40 meV per Y atom), fcc Cu, ω-Ti (lower in r²SCAN than its usual form) and orthorhombic S₈.", "The Y₂S₃ in the mixture lies 9 meV per atom below a measured form, which is in space group P2_1/m (COD 4030479).", "Without a U, the gap in r²SCAN of a compound with moments on an open d shell can be several times too narrow."]}, "run_times": {"relaxation_and_ground_state": ["The learned potential PET-MAD, first guess at the structure, which DFT may not use (18 atoms): 12 s on 4 vCPUs (AMD EPYC).", "r²SCAN single point, 2 runs (18 atoms): 16 s (81 k-points, light settings) and 22 s (24 k-points, spin-polarised) on 4 vCPUs (AMD EPYC).", "r²SCAN single point, 12 runs (spin-polarised): from 11 s (18 atoms, 81 k-points, light settings) to 46 s (36 atoms, 60 k-points) on 16 vCPUs (AMD EPYC), summing to 4.3 min.", "r²SCAN relaxation, 2 runs (spin-polarised, 6 steps): 36 s (18 atoms, 120 k-points) and 88 s (36 atoms, 36 k-points) on 16 vCPUs (AMD EPYC).", "r²SCAN single point with band energies, 3 runs (36 atoms, 60 k-points, spin-polarised): from 61 s (bands at 30 k-points) to 3.0 min (bands at 100 k-points) on 16 vCPUs (AMD EPYC), summing to 5.9 min.", "Together these used 3.3 vCPU-hours."]}}